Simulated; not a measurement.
{"formula": "Mg2SiO4", "space_group": "Imma", "property": "point defect", "of": {"defect": "interstitial O"}, "method": {"name": "r²SCAN supercell at one k-point, searched from several starting structures in PBEsol, corrected for its size, and set against HSE06's band edges", "program": "VASP 6.6.1, with our DFT code for the band edges and the permittivity, and pydefect 0.10.1 for the correction", "known_error": "This sort of defect wasn't checked systematically, but donors' levels deeper than 0.1 eV were 0.4 eV from measured ones on average, and anion vacancies' 0.6 eV; formation energies were 0.5 eV off for Schottky and Frenkel pairs, nearly all in halides, and a like calculation of neutral oxygen vacancies was 0.8 eV off."}, "notes": ["Charges from +2 to −2 were calculated, in a supercell of 112 atoms whose images lie 10.0 Å apart. There, at one mean-value k-point, away from Γ, VASP relaxed 16 defect structures with PBEsol, and then, with r²SCAN, the best at each charge that the defect held. A relaxation stops, often at its first step in the second functional, once it is predicted to gain under 4 meV more in the first or 8 meV in the second, and that gain is counted. One that runs out of steps may have up to 50 meV left. The size correction (after Kumagai and Oba) uses a static permittivity of 7.4 to 7.9 by axis.", "Each charge's spin was chosen in PBEsol, at a k-point that splits degenerate levels, so a higher one may be the true one. Only its likeliest places were calculated, so a lower one may have been missed. Only the nearest neighbours are listed, so longer bonds may be left out.", "The remaining notes are on the crystal's structure and ground state.", "The measured crystal that matches it was made under high pressure, and may be only metastable at normal pressure.", "A real form can lie above another if it is made at high pressure or temperature. DFT can also misrank two forms, as r²SCAN puts rutile above anatase, and hcp Co above bcc.", "The gap in r²SCAN is typically 20 to 30% too narrow, by our tests."], "caution": "Some of these results are doubtful; see the notes after them.", "structure": {"cell": {"a": 5.7, "b": 11.439, "c": 8.248}, "sites": [["Mg", "4a", 0, 0, 0], ["Mg", "4e", 0, 0.25, 0.0289], ["Mg", "8g", 0.25, 0.6275, 0.25], ["Si", "8h", 0, 0.1198, 0.3831], ["O", "4e", 0, 0.25, 0.2828], ["O", "4e", 0, 0.25, 0.7826], ["O", "8h", 0, 0.0098, 0.2553], ["O", "16j", 0.239, 0.1227, 0.4926]], "relaxed_in": "r²SCAN", "starting_structure": "a measured one from the Crystallography Open Database"}, "values": {"stable_charges": null, "transition_levels": null, "formation_energy_with_fermi_level_at_valence_band_top_eV": null, "formation_energy_with_fermi_level_in_mid_gap_eV": null}, "ground_state": {"method": "r²SCAN", "program": "our DFT code", "energy_above_hull_meV_per_atom": 38, "magnetic_order": "none"}, "notes_on_the_results": {"notes": ["The band edges are HSE06's, by our DFT code, 6.6 eV apart. Aligned by the mean electrostatic potential, HSE06's valence-band top lies 0.90 eV below r²SCAN's, and its conduction-band bottom 0.18 eV above r²SCAN's, whose gap is 5.56 eV with the supercell's settings. Unless it is said below, a deep level stays put while those edges move, so its depth changes by that edge's shift.", "The defect's levels aren't settled, since at a charge of +2 and −2 a run didn't finish or didn't settle.", "The study goes on without counting those runs of the defect, so none of the numbers below is settled. As the Fermi level rises through the gap, the defect's charge goes from +1 to 0, then −2. (+1/0) lies 1.30 eV above the valence-band top and 5.33 eV below the conduction-band bottom. (0/−2) lies 3.55 eV above the valence-band top and 3.09 eV below the conduction-band bottom. It takes more than one electron at once (negative U), and there the charge −1 lies 0.34 eV higher.", "At a charge of −2, it has 2 Si at 1.73 to 1.76 Å and 2 Mg at 2.08 Å, and one O atom has moved 1.0 Å away from it. At a charge of 0, it has 1 O at 1.48 Å. At a charge of +1, with one unpaired electron and 73% of the atoms' spin on two O, it has 1 O at 1.36 Å.", "Formation energy, not settled: 3.87 eV with the Fermi level in mid-gap (2.57 eV at the valence-band top and −2.30 eV at the conduction-band bottom), under the conditions of growth that favour the defect most, with a chemical potential, counted from the element at 0 K, of −1.22 eV for O, in equilibrium with solid Mg₃₂Si₁₆O₆₃(O₂). Under the conditions that favour it least, it costs 2.13 eV more. Where the energy is below zero, the defect would form until it had moved the Fermi level. These energies put the crystal 11 meV per atom above its competing phases of other formulas, which is within the functional's error, so it is taken as level with them, which narrows the chemical potentials' range or fixes them.", "At a charge of −1 the defect can capture an electron from the conduction-band bottom, which frees 3.42 eV. Its luminescence isn't settled, since its levels aren't, so these numbers are only for information. The atoms then move, by 4.6 amu^½ Å in mass-weighted distance, and give 2.23 eV to phonons, so the emission peaks at 1.20 eV. Of that relaxation, 0.48 eV is the correction for the cell's size, mostly for the ions' polarisation beyond it. The motion and its forces are only those within the cell. By the forces that set off that motion, the phonons' mean energy is 78 meV, and so the Huang–Rhys factor is 29. That makes the band 0.98 eV wide at half its height in the cold, and 1.03 eV at 300 K. The two states' parabolas cross 0.16 eV up, which is the classical barrier to capture without light. Any error in HSE06's gap passes into these energies. This capture is at the level (−1/−2), 3.21 eV above the valence-band top and 3.42 eV below the conduction-band bottom. That isn't among the levels above, since the state at a charge of −1 misses being stable by 0.34 eV where it comes nearest. In that state, with one unpaired electron and 93% of the atoms' spin on three O, it has 2 Si at 1.78 to 1.89 Å, 2 O at 2.02 to 2.08 Å and 2 Mg at 2.03 to 2.45 Å, and one O atom has moved 0.7 Å away from it.", "At a charge of +2 and −2 at least one starting structure didn't settle, or rearranged the whole cell, and is left out.", "The remaining notes are on the crystal's structure and ground state.", "The crystal lies 38 meV per atom above another structure of this formula, a measured one (COD 9014297) in space group Pnma."]}, "run_times": {"this_property": ["Our DFT code, r²SCAN single point (28 atoms, 32 k-points): 9 s on 4 vCPUs (Intel Xeon 6975P-C).", "Our DFT code, HSE06 single point (28 atoms, 32 k-points): 71 s on 16 vCPUs (AMD EPYC).", "Our DFT code, r²SCAN single point with band energies (28 atoms, 75 k-points, bands at 4 k-points): 12 s on 4 vCPUs (Intel Xeon 6975P-C).", "Our DFT code, r²SCAN DFPT Γ-point phonons, permittivity and Born charges with their ground state (28 atoms, 32 k-points, further k-points of its own for the field's response): 82 s on 4 vCPUs (AMD EPYC 9R05).", "pydefect, finite-size charge corrections, 15 runs: 2 to 3 s each on 4 vCPUs, summing to 37 s.", "Its runs, timed or not, include those on the perfect crystal, and any on an element, but not those behind its hull of competing phases."]}}